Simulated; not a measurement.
{"formula": "HfNb2Ge", "space_group": "Cmcm", "property": "relaxed structure and formation energy", "method": {"name": "r²SCAN", "program": "dft", "known_error": "On alloys and other crystals with few anions or none in our tests, it missed measured formation enthalpies by 0.05 eV per atom and volumes by 1.5% on average. Its competing phases and elements may have used any of our builds. Put on one zero, their energies agreed within 0.13 meV per atom in nine of ten, but about one magnetic run in fifty ended in another state."}, "notes": ["A learned potential took the relaxation's first steps, and DFT finished it. No distortion of lower symmetry was looked for, except any that an order of spins or orbitals brings, so the crystal may be unstable against one.", "The values with spin–orbit coupling rest on a further run, with no atom moved. All the others leave it out.", "The hull is built from a list of measured and predicted phases of these elements, in the same method. Most of those were relaxed by a learned potential and then loosely by DFT, which in a few left the potential's cell as it was.", "In our tests the cohesive energies of 22 transition metals missed by 0.4 eV per atom on average, and a compound carries its elements' errors in proportion.", "The states at the Fermi level are averaged over about 0.1 eV.", "A label such as Nb1 counts that element's sites, in the structure's order.", "The formation energy is relative to hcp Hf, bcc Nb and diamond Ge.", "Our list of phases has no other structure of this formula, so none was compared."], "structure": {"cell": {"a": 3.637, "b": 19.805, "c": 4.052}, "sites": [["Hf", "4c", 0, 0.1959, 0.25], ["Nb", "4c", 0, 0.5658, 0.25], ["Nb", "4c", 0, 0.9403, 0.25], ["Ge", "4c", 0, 0.3359, 0.25]], "relaxed_in": "r²SCAN", "before_relaxation": {"source": "a calculated one from the Alexandria database", "space_group": "Cmcm", "cell": {"a": 3.639, "b": 19.816, "c": 4.11}, "sites": [["Hf", "4c", 0, 0.1953, 0.25], ["Nb", "4c", 0, 0.5663, 0.25], ["Nb", "4c", 0, 0.9412, 0.25], ["Ge", "4c", 0, 0.3356, 0.25]]}}, "values": {"formation_energy_eV_per_atom": -0.49, "energy_above_hull_meV_per_atom": 32, "cohesive_energy_eV_per_atom": 6.27, "band_gap_eV": 0.0, "states_at_fermi_level_per_eV_per_atom": 0.54, "unenhanced_sommerfeld_coefficient_mJ_per_K2_per_mol_of_atoms": 1.28, "density_g_per_cm3": 9.95, "volume_Å3_per_atom": 18.24, "magnetic_order": "none", "formation_energy_with_spin_orbit_eV_per_atom": -0.49, "band_gap_with_spin_orbit_eV": 0.0, "states_at_fermi_level_with_spin_orbit_per_eV_per_atom": 0.55, "dimensions_of_bonding": 3, "is_polar": false, "nearest_neighbours_Å": {"Nb–Nb": 2.72, "Nb–Ge": 2.75, "Hf–Ge": 2.77}, "neighbours": {"Hf": "5 Ge (1 at 2.77 and 4 at 2.79 Å), 4 Nb (2 at 3.15 and 2 at 3.37 Å) and 6 Hf (4 at 3.46 and 2 at 3.64 Å)", "Nb1": "8 Nb (4 at 2.72, 2 at 3.08 and 2 at 3.30 Å), 2 Ge at 2.81 Å and 2 Hf at 3.15 Å", "Nb2": "8 Nb (4 at 2.72, 2 at 3.08 and 2 at 3.11 Å), 2 Ge at 2.75 Å and 2 Hf at 3.37 Å", "Ge": "4 Nb (2 at 2.75 and 2 at 2.81 Å) and 5 Hf (1 at 2.77 and 4 at 2.79 Å)"}, "shortest_distances_of_other_pairs_Å": {"Ge–Ge": 3.64}, "lowest_mixture_of_other_formulas": [{"formula": "HfNbGe", "space_group": "Pnma", "share_of_atoms": 0.75, "formation_energy_eV_per_atom": -0.696, "structure_is_by_analogy": true}, {"formula": "Nb", "share_of_atoms": 0.25}], "energy_above_that_mixture_meV_per_atom": 32}, "notes_on_the_results": {"notes": ["No lower state came from starting with parallel or opposed spins."]}, "run_times": {"relaxation_and_ground_state": ["The learned potential PET-MAD, first guess at the structure, which DFT may not use (8 atoms): 10 s on 4 vCPUs (Intel Xeon).", "r²SCAN single point, 7 runs (8 atoms): from 10 s (240 k-points, light settings) to 30 s (80 k-points, spin-polarised) on 4 vCPUs, summing to 2.4 min.", "r²SCAN single point, 4 runs (16 atoms, 120 k-points, spin-polarised, light settings): 15 to 25 s each on 16 vCPUs, summing to 78 s.", "r²SCAN relaxation, 2 runs (8 atoms): 13 s (240 k-points, 8 steps) and 14 s (640 k-points, 5 steps) on 16 vCPUs.", "r²SCAN single point with band energies (8 atoms, 384 k-points, bands at 270 k-points): 11 s on 16 vCPUs (AMD EPYC).", "r²SCAN single point with density of states (8 atoms, 189 k-points, 1,512-point k-mesh for the density of states): 8 s on 16 vCPUs (AMD EPYC).", "r²SCAN+SOC single point with density of states (8 atoms, 189 k-points, 1,512-point k-mesh for the density of states): 61 s on 16 vCPUs (Intel Xeon).", "Together these used 60 vCPU-minutes."]}}